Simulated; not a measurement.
{"formula": "RaTlBi", "space_group": "P3m1", "property": "refractive index and optical absorption", "method": {"name": "r²SCAN with spin–orbit coupling, by independent particles, with the shift that would give HSE06's gap without the coupling, and without excitons, local fields or phonons", "program": "dft", "known_error": "In our tests it missed 15 measured gaps of compounds of Tl, Pb or Bi by 0.4 eV on average, mostly too low, and eight refractive indices were 4% too high."}, "notes": ["Each transition is smeared by 0.1 eV, which limits how well an onset is placed.", "The remaining notes are on the crystal's structure and ground state.", "Nearly all the compounds of Ra from which the hull is built are copies of like elements' compounds, so a missing competing phase is likelier than usual.", "The ground state's two gaps alone don't show whether spin–orbit coupling has inverted the bands.", "Without spin–orbit coupling, the gap in r²SCAN+rVV10 of a compound of Pb, Bi or Po can be far wider than the real one, as it is in PbTe and Bi₂Te₃.", "With spin–orbit coupling a gap in r²SCAN+rVV10 is usually too narrow, unless the bands are inverted, so it needn't be nearer the real one than the gap without."], "caution": "Some of these results are doubtful; see the notes after them.", "values": {"refractive_index_at_long_wavelengths": 5.64, "electronic_permittivity": 31.8, "refractive_index_at_589_nm": 3.57, "refractive_index_at_589_nm_by_polarisation": {"across c": 3.58, "along c": 3.59}, "birefringence_at_long_wavelengths": 2.197, "birefringence_at_589_nm": 0.009, "abbe_number": null, "onset_of_direct_absorption_at_1_per_μm_eV": 0.36, "onset_above_band_gap_eV": 0.09, "onset_of_direct_absorption_at_10_per_μm_eV": 0.52, "direct_absorption_at_589_nm_per_μm": 49, "efficiency_of_an_ideal_solar_cell_0.5_μm_thick_by_direct_absorption_percent": 3.9}, "structure": {"cell": {"a": 5.065, "c": 5.377}, "sites": [["Ra", "1a", 0, 0, 0], ["Tl", "1b", "1/3", "2/3", 0.3718], ["Bi", "1c", "2/3", "1/3", 0.602]], "relaxed_in": "r²SCAN+rVV10", "starting_structure": "a guess, made by putting other elements into another crystal's structure, with its cell estimated from like compounds, by learned potentials and a fit to DFT's volumes"}, "ground_state": {"method": "r²SCAN+rVV10", "program": "dft", "energy_above_hull_meV_per_atom": 0, "magnetic_order": "none"}, "notes_on_the_results": {"notes": ["Every transition is moved up by 0.06 eV, which without the coupling would make the least direct gap 1.00 eV, as in HSE06. The coupling narrows r²SCAN's least direct gap by 0.64 eV, to 0.30 eV, which the shift makes 0.36 eV. It narrows r²SCAN's band gap by 0.60 eV, and the same change turns the 0.87 eV in HSE06 into 0.28 eV.", "The polarisations' onsets lie close together: their spread, from where one reaches 1 per μm to where all do, is 0.03 eV.", "Up to 7 eV, the mean ε₂, smoothed by 0.1 eV, has a peak of 22 at 0.6 eV.", "Light of 589 nm lies above the direct gap, so the index there is the real part of a complex one, which we haven't tested and which can change fast with the wavelength. The mean index doesn't rise from 656 nm to 486, where it is 3.70 and 3.32, so it has no Abbe number.", "Sunlight (AM1.5G) offers 69.0 mA/cm² above the band gap of 0.28 eV, of which a film 500 nm thick on a mirror, with no reflection at its front, absorbs 67.4 by direct transitions. With only the radiative loss of a perfect absorber with that gap, a film's efficiency would be 3.9%.", "Without the coupling, by the same functional and shift, absorption would reach 1 per μm at 1.00 eV, which is 0.13 eV above its band gap of 0.87 eV; at 589 nm the absorption would be 44 per μm and the index 4.25; a film's efficiency would be 26.1%.", "The coupling could be strong enough here to have inverted the bands, which this crystal's symmetry wouldn't show. If it has, this isn't an ordinary insulator's spectrum."]}, "run_times": {"this_property": ["r²SCAN single point, 2 runs (3 atoms): 8 s (5×5×5 k-mesh) and 11 s (448 k-points) on 4 vCPUs (Intel Xeon).", "r²SCAN single point with band energies, 4 runs (3 atoms, 180 k-points): from 9 s (bands at 12 k-points) to 20 s (bands at 122 k-points) on 4 vCPUs (Intel Xeon), summing to 56 s.", "HSE06 single point with band energies (3 atoms, 135 k-points, bands at 6 k-points): 22 s on 16 vCPUs (Intel Xeon).", "r²SCAN+SOC single point with band energies (3 atoms, 135 k-points, with a search for the band edges over many further k-points): 43 s on 16 vCPUs (Intel Xeon).", "r²SCAN+SOC ground state and band symmetries (3 atoms, 6×6×6 k-mesh): 56 s on 16 vCPUs (Intel Xeon).", "r²SCAN+SOC single point with independent-particle optics (3 atoms, 336 k-points, 21,504-point k-mesh for the optics, 52 empty bands): 38 min on 16 vCPUs (Intel Xeon).", "r²SCAN single point with independent-particle optics (3 atoms, 336 k-points, 21,504-point k-mesh for the optics, 26 empty bands): 2.8 min on 16 vCPUs (Intel Xeon).", "r²SCAN single point with independent-particle optics (3 atoms, 336 k-points, 26 empty bands, k·p interpolation between the k-points): 5.6 min on 4 vCPUs (Intel Xeon).", "Together these used 12 vCPU-hours."]}}